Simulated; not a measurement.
{"formula": "Rb2PtNpO6", "space_group": "I4/mmm", "property": "Mössbauer parameters", "of": {"nucleus": "237Np"}, "method": {"name": "r²SCAN", "program": "dft", "known_error": "In our tests its isomer shifts missed 6 measured ones by 6 mm/s on average, of a range of 92."}, "notes": ["The parameters are for atoms at rest. They are calculated with harder PAW data than usual. Velocities are for the γ ray of 59.54 keV. The coupling is eQVzz, for the ground level's tabulated quadrupole moment Q of +3886 mb (Stone, IAEA, INDC(NDS)-0833, 2021).", "The isomer shift is against NpAl₂, from the density at the nucleus by a straight line that is fitted to the measured shifts of 6 sites. So few sites, of which only one is in a metal, make the known error itself unsure. The one of Np(VI) was missed by 16 mm/s when it was left out of the fit. We haven't compared this nucleus's calculated couplings with measured ones.", "Spin–orbit coupling is left out, which can move the gradients at and beside Pt and Np. In our tests it moved some heavy elements' by next to nothing, and Bi's in Bi₂Se₃ by over half.", "The gradients are those of the magnetic state, whose order, uneven filling of the orbitals or slight distortion can give a site a gradient or an asymmetry that the structure's symmetry forbids.", "The remaining notes are on the crystal's structure and ground state.", "A partly filled 5f shell has several states in r²SCAN, and a calculation can end in one that is up to 0.1 eV per atom above the lowest, with another gap and another ranking of the magnetic orders.", "The ground state's moments on neptunium are the spins alone, without the orbital moments that spin–orbit coupling brings. The real moments on neptunium, and their order, may be quite different, or they may vanish.", "r²SCAN puts the filled 5f levels of neptunium too high and the empty ones too low, which can close a gap, and then makes its magnetic order unreliable.", "Without a U, r²SCAN can turn an insulating oxide or halide with moments into a metal.", "The magnetic orders were compared without spin–orbit coupling, which is strong on Pt, and can change which is lowest.", "r²SCAN can give a metal moments that are too large, or that the real one lacks, and can choose the wrong order."], "caution": "The crystal's structure or ground state is in some doubt; see the notes after the results.", "structure": {"cell": {"a": 5.739, "c": 10.24}, "sites": [["Rb", "4d", 0, 0.5, 0.25], ["Pt", "2a", 0, 0, 0], ["Np", "2b", 0, 0, 0.5], ["O", "4e", 0, 0, 0.3199], ["O", "8h", 0.2372, 0.2372, 0]], "relaxed_in": "r²SCAN", "starting_structure": "a calculated one from the Alexandria database"}, "values": {"sites": {"Np": {"isomer_shift_mm_per_s": -68, "quadrupole_coupling_mm_per_s": null}}}, "ground_state": {"method": "r²SCAN", "program": "dft", "energy_above_hull_meV_per_atom": 91, "magnetic_order": "ferrimagnetic"}, "notes_on_the_results": {"notes": ["At Np the calculation gives a quadrupole coupling eQVzz of +224.35 mm/s, from Vzz = +115 along c (towards a neighbouring O) and η = 0.05, with Vzz in 10²¹ V/m².", "No quadrupole coupling is given as a value, since the f shell may be partly filled, and this calculation can't be relied on for which of its orbitals are filled.", "No hyperfine field is given, since at Np it usually comes mostly from the 5f electrons' orbital moment, which needs spin–orbit coupling.", "The remaining notes are on the crystal's structure and ground state.", "A distortion to a lower symmetry strains the crystal by up to 0.3% and shifts atoms by up to 0.03 Å, which is averaged out in the structure that is given.", "Spin–orbit coupling takes the ground state's density of states at the Fermi level from 0.23 to 0.29 per eV per atom."]}, "run_times": {"this_property": ["r²SCAN single point with electric field gradients, 2 runs (10 atoms, spin-polarised, 800 eV cutoff): 1.9 min (1,152 k-points) and 4.3 min (2,304 k-points) on 16 vCPUs (Intel Xeon)."]}}